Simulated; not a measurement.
{"formula": "Cd5SeS4", "space_group": "R3m", "property": "point defect", "of": {"defect": "interstitial H"}, "method": {"name": "r²SCAN+rVV10 supercell at one k-point, searched from several starting structures in PBEsol, corrected for its size, and set against HSE06's band edges", "program": "VASP 6.6.1, with our DFT code for the band edges and the permittivity, and pydefect 0.10.1 for the correction", "known_error": "Hydrogen's levels were 0.07 eV from measured ones on average in eight semiconductors; formation energies were 0.5 eV off for Schottky and Frenkel pairs, nearly all in halides, and a like calculation of neutral oxygen vacancies was 0.8 eV off."}, "notes": ["H₂ is taken as no richer than at 1000 K and 1 bar, and all else is at 0 K. Steam and hydrogen's other gaseous compounds are counted only as solids at 0 K, so in a crystal that hydrogen reduces easily the true formation energy is higher.", "Only a few of its possible places were calculated, so a lower one may have been missed. Only the nearest neighbours are listed, so longer bonds may be left out.", "The remaining notes are on the crystal's structure and ground state.", "The gap in r²SCAN+rVV10 is typically 20 to 30% too narrow, by our tests."], "structure": {"cell": {"a": 4.171, "c": 51.133}, "sites": [["Cd", "3a", 0, 0, 0], ["Cd", "3a", 0, 0, 0.1965], ["Cd", "3a", 0, 0, 0.3987], ["Cd", "3a", 0, 0, 0.5955], ["Cd", "3a", 0, 0, 0.7976], ["Se", "3a", 0, 0, 0.6471], ["S", "3a", 0, 0, 0.0494], ["S", "3a", 0, 0, 0.2461], ["S", "3a", 0, 0, 0.4483], ["S", "3a", 0, 0, 0.8472]], "relaxed_in": "r²SCAN+rVV10", "starting_structure": "a calculated one from the Alexandria database"}, "values": {"host_band_gap_eV": 1.71, "stable_charges": [1, -1], "transition_levels": [{"charges": "+1/-1", "above_valence_band_eV": 1.58, "below_conduction_band_eV": 0.13}], "formation_energy_with_fermi_level_at_valence_band_top_eV": {"+1": 0.5, "-1": 3.67}, "formation_energy_with_fermi_level_in_mid_gap_eV": 1.36, "growth_for_these_energies": {"favours_the_defect": "most", "chemical_potentials_from_elements_at_0_K_eV": {"H": -0.71}, "in_equilibrium_with": ["H₂ gas at 1000 K and 1 bar"]}}, "ground_state": {"method": "r²SCAN+rVV10", "program": "our DFT code", "energy_above_hull_meV_per_atom": 7, "magnetic_order": "none"}, "notes_on_the_results": {"notes": ["Charges from +1 to −1 were calculated, in a supercell of 70 atoms whose images lie 11.0 Å apart. There, at one k-point, VASP relaxed twelve defect structures with PBEsol, and then, with r²SCAN+rVV10, the best at each charge that the defect held. A relaxation stops, often at its first step in the second functional, once it is predicted to gain under 4 meV more in the first or 8 meV in the second, and that gain is counted. One that runs out of steps may have up to 50 meV left. The size correction (after Kumagai and Oba) uses a static permittivity of 9.1 to 9.2 by axis.", "Aligned by the mean electrostatic potential, HSE06's valence-band top lies 0.30 eV below r²SCAN+rVV10's, and its conduction-band bottom 0.26 eV above r²SCAN+rVV10's, whose gap is 1.15 eV with the supercell's settings. Unless it is said below, a deep level stays put while those edges move, so its depth changes by that edge's shift.", "The level (+1/−1) takes more than one electron at once (negative U), and there the charge 0 lies 0.10 eV higher by a hydrogen-like estimate.", "At a charge of +1, it has 1 S at 1.33 Å. At a charge of −1, it has 4 Cd at 2.09 to 2.36 Å."]}, "run_times": {"this_property": ["Our DFT code, r²SCAN single point, 2 runs (10 atoms): 5 s (49 k-points) and 12 s (196 k-points) on 4 vCPUs (Intel Xeon).", "Our DFT code, r²SCAN single point with band energies, 3 runs (10 atoms): from 11 s (100 k-points, bands at 4 k-points) to 26 s (49 k-points, bands at 3 k-points) on 4 vCPUs (Intel Xeon), summing to 53 s.", "Our DFT code, HSE06 single point (10 atoms, 100 k-points): 60 s on 16 vCPUs (Intel Xeon).", "Our DFT code, r²SCAN DFPT Γ-point phonons, permittivity and Born charges with their ground state (10 atoms, 121 k-points, 864-point k-mesh for the field's response in a reduced basis): 24 min on 16 vCPUs (Intel Xeon).", "pydefect, finite-size charge corrections, 12 runs: 2 to 3 s each on 4 vCPUs (Intel Xeon), summing to 29 s.", "Its runs, timed or not, include those on the perfect crystal, and any on an element, but not those behind its hull of competing phases."]}}